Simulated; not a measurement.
{"formula": "Sr3Mn2O8", "space_group": "R-3m", "property": "infrared spectrum", "method": {"name": "r²SCAN+U (U = 1.7 eV on Mn), from the harmonic vibrations at Γ and the Born charges, with those charges from Berry phases, and with the electronic permittivity in HSE06", "program": "dft", "known_error": "In our tests of r²SCAN on 200 measured infrared and Raman lines of 41 crystals, half of the frequencies were within 1.6% and nine in ten within 7%, soft ones worst, but no intensity was compared with a measurement; none of those tests was on a magnet."}, "notes": ["In our tests HSE06's electronic permittivity was 5% below the measured one in MnO, and 7 to 25% below PBEsol+U's in four oxides.", "By symmetry, the optical modes are 5A1g + 6Eg, seen in Raman spectra alone; 5A2u + 6Eu, seen in infrared spectra alone; and A1u + A2g, seen in neither.", "Only a few kinds of bond are examined in naming a mode's motion, so it may also stretch others.", "The magnetic order has less symmetry than the atoms, and the modes are averaged over its domains, so any splitting that it causes is left out.", "The lines are at their harmonic, transverse frequencies, and a negative one is imaginary. Stability away from Γ wasn't calculated. Intensities are areas, averaged over directions and for a mole of the formula as it's written. A relative one has the largest as 100, and is null where symmetry forbids the line. Brackets give the direction of the field that is absorbed. Only the main shares of the kinetic energy are given.", "The remaining notes are on the crystal's structure and ground state.", "In our tests on oxides, the gap in r²SCAN with a U missed measured ones by 0.5 eV on average, and was about as often too wide as too narrow.", "r²SCAN+U can choose the wrong magnetic order, or give one to a crystal that really has none."], "caution": "Some of these results are doubtful; see the notes after them.", "structure": {"cell": {"a": 5.523, "c": 20.246}, "sites": [["Sr", "3a", 0, 0, 0], ["Sr", "6c", 0, 0, 0.2044], ["Mn", "6c", 0, 0, 0.4062], ["O", "6c", 0, 0, 0.3238], ["O", "18h", 0.1661, 0.8339, 0.5651]], "relaxed_in": "r²SCAN+U (U = 1.7 eV on Mn)", "starting_structure": "a guess, made by putting other elements into another crystal's structure, and relaxing or resizing it with learned potentials"}, "values": {"infrared_active_lines": 11, "strongest_line_cm-1": null, "as_calculated_for_the_unstable_structure": {"strongest_line_cm-1": 778, "its_intensity_km_per_mol": 3611, "total_intensity_km_per_mol": 8202, "highest_polar_longitudinal_frequency_cm-1": 937, "lines": [{"frequency_cm-1": -29, "symmetry": "Eu (⊥ c)", "relative_intensity": 11, "raman_active": false, "kinetic_energy": "Sr 52%, O 46%"}, {"frequency_cm-1": 34, "symmetry": "A2g", "relative_intensity": null, "raman_active": false, "kinetic_energy": "O 100%", "motion": "turns MnO₄ groups"}, {"frequency_cm-1": 99, "symmetry": "Eu (⊥ c)", "relative_intensity": 21, "raman_active": false, "kinetic_energy": "Sr 69%, O 24%"}, {"frequency_cm-1": 104, "symmetry": "A1u", "relative_intensity": null, "raman_active": false, "kinetic_energy": "O 100%", "motion": "turns MnO₄ groups"}, {"frequency_cm-1": 125, "symmetry": "Eg", "relative_intensity": null, "raman_active": true, "kinetic_energy": "Sr 96%"}, {"frequency_cm-1": 134, "symmetry": "A1g", "relative_intensity": null, "raman_active": true, "kinetic_energy": "Sr 77%, Mn 16%"}, {"frequency_cm-1": 134, "symmetry": "Eg", "relative_intensity": null, "raman_active": true, "kinetic_energy": "O 53%, Mn 45%", "motion": "shifts MnO₄ groups"}, {"frequency_cm-1": 167, "symmetry": "A2u (∥ c)", "relative_intensity": 0, "raman_active": false, "kinetic_energy": "Sr 94%"}, {"frequency_cm-1": 178, "symmetry": "Eg", "relative_intensity": null, "raman_active": true, "kinetic_energy": "O 98%", "motion": "turns MnO₄ groups"}, {"frequency_cm-1": 181, "symmetry": "Eu (⊥ c)", "relative_intensity": 8, "raman_active": false, "kinetic_energy": "O 73%, Sr 24%", "motion": "turns MnO₄ groups"}, {"frequency_cm-1": 198, "symmetry": "A2u (∥ c)", "relative_intensity": 17, "raman_active": false, "kinetic_energy": "Sr 52%, O 25%, Mn 23%"}, {"frequency_cm-1": 211, "symmetry": "A1g", "relative_intensity": null, "raman_active": true, "kinetic_energy": "Mn 46%, O 31%, Sr 22%", "motion": "shifts MnO₄ groups"}, {"frequency_cm-1": 313, "symmetry": "Eu (⊥ c)", "relative_intensity": 5, "raman_active": false, "kinetic_energy": "O 61%, Mn 37%", "motion": "bends MnO₄ groups"}, {"frequency_cm-1": 318, "symmetry": "Eg", "relative_intensity": null, "raman_active": true, "kinetic_energy": "O 96%", "motion": "bends MnO₄ groups"}, {"frequency_cm-1": 334, "symmetry": "A2u (∥ c)", "relative_intensity": 12, "raman_active": false, "kinetic_energy": "O 73%, Mn 26%", "motion": "bends MnO₄ groups"}, {"frequency_cm-1": 347, "symmetry": "Eg", "relative_intensity": null, "raman_active": true, "kinetic_energy": "O 77%, Mn 23%", "motion": "bends MnO₄ groups"}, {"frequency_cm-1": 360, "symmetry": "Eu (⊥ c)", "relative_intensity": 0, "raman_active": false, "kinetic_energy": "O 99%", "motion": "bends MnO₄ groups"}, {"frequency_cm-1": 416, "symmetry": "A1g", "relative_intensity": null, "raman_active": true, "kinetic_energy": "O 90%", "motion": "bends MnO₄ groups"}, {"frequency_cm-1": 768, "symmetry": "Eg", "relative_intensity": null, "raman_active": true, "kinetic_energy": "O 73%, Mn 27%", "motion": "stretches Mn–O antisymmetrically"}, {"frequency_cm-1": 778, "symmetry": "Eu (⊥ c)", "relative_intensity": 100, "raman_active": false, "kinetic_energy": "O 72%, Mn 28%", "motion": "stretches Mn–O antisymmetrically"}, {"frequency_cm-1": 818, "symmetry": "A2u (∥ c)", "relative_intensity": 30, "raman_active": false, "kinetic_energy": "O 85%", "motion": "stretches Mn–O"}, {"frequency_cm-1": 835, "symmetry": "A1g", "relative_intensity": null, "raman_active": true, "kinetic_energy": "O 74%, Mn 26%", "motion": "stretches Mn–O antisymmetrically"}, {"frequency_cm-1": 849, "symmetry": "A1g", "relative_intensity": null, "raman_active": true, "kinetic_energy": "O 98%", "motion": "stretches Mn–O symmetrically"}, {"frequency_cm-1": 871, "symmetry": "A2u (∥ c)", "relative_intensity": 22, "raman_active": false, "kinetic_energy": "O 90%", "motion": "stretches Mn–O"}]}}, "ground_state": {"method": "r²SCAN+U", "program": "dft", "energy_above_hull_meV_per_atom": 30, "magnetic_order": "antiferromagnetic"}, "notes_on_the_results": {"notes": ["No line or strength counts as a value, since the structure is unstable.", "The Born charges, as means over directions and each element's atoms, are 2.81 for Sr, 3.29 for Mn and −1.88 for O. A line's dipole needn't follow from the mean Born charges, since their principal values run from 2.02 to 3.46 for Sr and from −3.12 to −1.05 for O.", "An imaginary frequency means that in r²SCAN+U the crystal would distort along that vibration. Moving the atoms along the vibration at 29i cm⁻¹ would lower the space group to Cm or C2, or further, depending on how its components are combined."]}, "run_times": {"this_property": ["r²SCAN+U finite-difference Γ-point phonons with their ground state (26 atoms, 50 k-points, spin-polarised): 3.9 min on 16 vCPUs (AMD EPYC).", "r²SCAN+U single point with Berry-phase polarisation, 25 runs (26 atoms, 108 k-points, spin-polarised): 22 s to 1.9 min each on 16 vCPUs, summing to 27 min.", "HSE06 single point (26 atoms, 15 k-points, spin-polarised): 2.3 min on 16 vCPUs (AMD EPYC).", "HSE06 DFPT permittivity and Born charges with their ground state (26 atoms, 15 k-points, further k-points of its own for the field's response, spin-polarised): 8.2 min on 32 vCPUs (Intel Xeon).", "Together these used 13 vCPU-hours."]}}